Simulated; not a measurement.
{"formula": "Mg2Ru5GaB2", "space_group": "Pmc2_1", "property": "plasma frequency and Fermi velocity", "method": {"name": "r²SCAN", "program": "The DFT code and BoltzTraP2 26.3.1", "known_error": "In our tests on 28 metals, its plasma frequencies missed the measured ones by 13% in the median and were mostly too high, most of all in the magnets Fe and FeSn, at 1.7 and 2.6 times the measured."}, "notes": ["BoltzTraP2 interpolated the bands from 1600 irreducible k-points. The sums over the Fermi surface are at 300 K, without spin–orbit coupling. The plasma frequency is Drude's, unscreened. All electrons are taken to have one mean free path λ, which isn't calculated. Correlations that make electrons heavier are left out.", "These are the figures of the magnetic order that is given, and can change much with that order."], "caution": "The crystal's structure or ground state is in some doubt; see the notes after the results.", "structure": {"cell": {"a": 2.926, "b": 9.413, "c": 9.297}, "sites": [["Mg", "2a", 0, 0.083, 0], ["Mg", "2a", 0, 0.4167, 0.3733], ["Ru", "2b", 0.5, 0.0194, 0.7492], ["Ru", "2b", 0.5, 0.1779, 0.4927], ["Ru", "2b", 0.5, 0.246, 0.1925], ["Ru", "2b", 0.5, 0.3361, 0.9196], ["Ru", "2b", 0.5, 0.4545, 0.6323], ["Ga", "2a", 0, 0.2427, 0.7139], ["B", "2a", 0, 0.1323, 0.3339], ["B", "2a", 0, 0.3867, 0.0841]], "relaxed_in": "r²SCAN", "starting_structure": "a calculated one from the Alexandria database"}, "values": {"plasma_frequency_eV": 3.52, "rms_fermi_velocity_1e5_m_per_s": 3.01, "resistivity_times_mean_free_path_1e-16_ohm_m2": 14.8, "lowest_plasma_frequency_eV": 1.56, "highest_plasma_frequency_eV": 5.63, "resistivity_times_mean_free_path_along_best_axis_1e-16_ohm_m2": 6.53, "resistivity_times_mean_free_path_along_worst_axis_1e-16_ohm_m2": 44.5}, "ground_state": {"method": "r²SCAN", "program": "dft", "energy_above_hull_meV_per_atom": 54, "magnetic_order": "antiferromagnetic", "kind_of_order_is_decided_in_this_method": false}, "notes_on_the_results": {"notes": ["The plasma frequency is 5.63 eV along a, 1.74 along b and 1.56 along c, with a root mean square of 3.52. On their own k-mesh, these sums have 0.67 states per eV and atom at the Fermi level.", "The resistivity times λ is 6.53 × 10⁻¹⁶ Ω m² along a, 36.2 along b and 44.5 along c, with a harmonic mean of 14.8.", "The remaining notes are on the crystal's structure and ground state.", "The crystal's relaxation began in space group P4/mbm with 20 atoms in the primitive cell, and didn't keep that symmetry.", "The magnetic order is undecided, since the lowest states are too close to rank with confidence. DFT often gives a metal weak moments that the real one lacks, so this one's may not be real.", "The ground state leaves out spin–orbit coupling, which is strong on Ru, and can change or remove the moments, and with them the order and any gap."]}, "run_times": {"this_property": ["r²SCAN single point with band energies, 11 runs (20 atoms, 360 k-points, spin-polarised): from 1.8 min (bands at 320 k-points) to 7.1 min (bands at 400 k-points) on 16 vCPUs, summing to 40 min.", "BoltzTraP2, band interpolation and Boltzmann transport, 4 runs (20 atoms, 32 bands): from 6 s (221 irreducible k-points) to 18 s (1,600 irreducible k-points) on 4 vCPUs, summing to 43 s.", "Together these used 11 vCPU-hours."]}}